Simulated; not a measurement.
{"property": "the formation energy and dipole of a step, from a vicinal face", "crystal": "fcc Ni", "terrace": "(111)", "step": "the A step (close-packed, with a square microfacet)", "vicinal_face": "(112)", "PBEsol_sizes_ang": {"terraces' width": 5.65, "step's period": 2.45, "step's height": 2.0}, "series": ["The A step (close-packed, with a square microfacet) on Ni(111), by the terraces' width", "The A step (close-packed, with a square microfacet) between (111) terraces, on the (112) faces of fcc crystals, by the crystal"], "method": "Plane-wave PAW DFT in VASP 6.6.1, in r²SCAN+rVV10, PBEsol, RPBE and LDA, with the dataset Ni (made for PBE), a cutoff of 400 eV and 0.3 eV of first-order Methfessel–Paxton smearing, from which the energies are extrapolated to none. In rVV10, b is 11.95. PBEsol relaxed the atoms, keeping their symmetry, until no force passed 0.009 eV/Å, with rough real-space projectors and 48 k-points in the whole zone. Each method's energy is a single point on that structure, stretched to the method's own bulk lattice, on 270 k-points in PBEsol and as dense a mesh in the others. Each slab's energy includes a small correction for the truncation of its Ewald sum. The runs began ferromagnetic, with collinear spins. There is no spin–orbit, zero-point or thermal term. No reconstruction was tried, though some real faces and edges have one.", "definitions": "A vicinal face is a regular staircase of terraces and steps, each one layer high. The step's energy is the face's energy less that of its terraces, for each period or length of step, so it includes the steps' interaction at this spacing. The terraces' part is read from a straight line through the energies of relaxed flat slabs of 4 to 13 layers, whose single points have 2025 k-points, at as many Ni atoms for the area projected on the terrace. That fit, and the mean that gives the terrace's work function, weight the thicker slabs more. The dipole is the fall in the work function from the flat terrace's, times the face's area for each period of step and the vacuum's permittivity, and is positive with its positive end outward. Each slab was cut from the bulk crystal with a centre of inversion, so that its two faces are alike, and no atom is held. Lengths are in Å, and atoms are listed from the outermost in. Neighbours are those within 2.94 Å as cut. An atom's move and the mean change in its distances to them are from the slab as cut. Its d centre is the mean energy of its filled d states, relative to the Fermi level. Its moment is that within its PAW sphere.", "known_errors": "This method missed our check against 13 measured step energies, some of which are free energies at high temperature. r²SCAN+rVV10's median error was 17% (PBEsol 11%, LDA 14%, RPBE 41%), within our mark of 20%, but only 61% of clearly different pairs came in the right order, where we asked for 80%. Its eight values on Cu, Ag, Pt and Pb were all within 20%, and two on TiN(100) within 31%. On Nb(110) it was five times the measured value, whose surface probably held oxygen. Its dipoles were 28% under the measured one on Cu(111), and 76% under on Pt(111). In PBEsol tests, steps' energies on Cu(111), Cu(100), Ru(0001), Mo(110) and Ir(111) stayed within ±1.5% in slabs 16 to 24 Å thick. Al's were up to 17% higher at 18 Å than at 24 Å with a denser k-mesh and wider smearing, and their dipoles were up to 3.5 times as large, or of the other sign. From 24 to 36 Å, four of Al's then stayed within ±3%, though their dipoles still moved by 10 to 28%. One on Ir(110) varied by ±9% from 18 to 30 Å, one on Pb(100) by ±10% from 18 to 24 Å, and one on Pb(111) by ±13% from 18 to 36 Å. On wide terraces of Cu and Ag, a k-mesh 1.7 times as dense each way moved them by 1 to 3%. Relaxing in each method moved those on Cu, Ru, Mo and TiN(100) by at most 0.5%. None of 13 steps found a lower structure when shaken in a cell twice as long.", "step_energy_meV_per_period": {"r²SCAN+rVV10": 475, "PBEsol": 449, "RPBE": 363, "LDA": 473}, "step_energy_meV_per_ang": {"r²SCAN+rVV10": 193.5, "PBEsol": 183.5, "RPBE": 144.6, "LDA": 195.2}, "agreement": "The methods agree on its sign, and their range is 25% of their mean.", "changes_in_PBEsol's_energy_per_period_in_numerical_checks": {"a slab about 13 Å thick in place of 18": "+1 meV (0%)", "a k-mesh about 1.25 times as coarse each way": "+0 meV (0%)", "the two flat slabs of the nearest thicknesses in place of the line through all": "+0 meV (0%)"}, "vicinal_face's_surface_energy_J_per_m2": {"r²SCAN+rVV10": 2.803, "PBEsol": 2.656, "RPBE": 1.963, "LDA": 2.884}, "vicinal_face's_work_function_eV": {"PBEsol": 4.89, "RPBE": 4.55, "LDA": 5.19}, "step_dipole_debye_per_period": {"PBEsol": 0.127, "RPBE": 0.115, "LDA": 0.121}, "left_out": "That work function and the dipole aren't given in r²SCAN+rVV10, where the runs met their tolerance on the energy before the densities had settled enough for those.", "change_in_PBEsol's_dipole_on_the_thinner_slab": "+0.000 debye (0%)", "in_PBEsol": {"missing_neighbours_per_period_beyond_the_terraces'": 2.0, "estimate_from_the_terrace's_energy_and_square_roots_of_neighbour_counts_meV_per_period": 556, "fall_in_the_step's_energy_by_relaxation_meV_per_period": 47, "slab": {"face": "(112)", "atoms": {"Ni": 24}, "thickness_in_the_terrace's_layers": 9.0, "cell_ang": [[2.448, 0.0, 0.0], [0.0, 5.997, 0.0], [0.0, 0.0, 28.3]], "upper_face's_atoms_that_lack_neighbours": ["Ni at 0.61 4.97 22.16; 7 neighbours; moved by +0.00 -0.03 -0.12; bonds -1.9%; d centre -1.67 eV; 0.74 μB", "Ni at 1.84 3.01 21.53; 9 neighbours; moved by +0.00 +0.01 -0.04; bonds -1.1%; d centre -1.87 eV; 0.70 μB", "Ni at 0.61 1.02 20.91; 10 neighbours; moved by +0.00 +0.02 +0.05; bonds +0.0%; d centre -1.88 eV; 0.67 μB"]}}, "terrace's_surface_energy_J_per_m2": {"r²SCAN+rVV10": 2.426, "PBEsol": 2.298, "RPBE": 1.683, "LDA": 2.5}, "terrace's_work_function_eV": {"r²SCAN+rVV10": 4.96, "PBEsol": 5.21, "RPBE": 4.83, "LDA": 5.5}, "bulk_lattices_ang": {"r²SCAN+rVV10": {"a": 3.47}, "PBEsol": {"a": 3.462}, "RPBE": {"a": 3.554}, "LDA": {"a": 3.426}}, "bulk_moments_muB": {"r²SCAN+rVV10": 0.73, "PBEsol": 0.63, "RPBE": 0.66, "LDA": 0.6}, "run_times": ["r²SCAN+rVV10 fit of a bulk lattice, in VASP (1 atoms): 470 s on 16 vCPUs (AMD EPYC).", "PBEsol fit of a bulk lattice, in VASP (1 atoms): 123 s on 16 vCPUs (AMD EPYC).", "RPBE fit of a bulk lattice, in VASP (1 atoms): 62 s on 16 vCPUs (Intel Xeon).", "LDA fit of a bulk lattice, in VASP (1 atoms): 122 s on 16 vCPUs (AMD EPYC).", "PBEsol relaxation of a slab, in VASP, 12 runs (4 to 24 atoms): 81 to 1,454 s each on 16 vCPUs (AMD EPYC, Intel Xeon).", "r²SCAN+rVV10 single point of a slab, in VASP, 13 runs (4 to 24 atoms): 374 to 6,534 s each on 16 vCPUs (AMD EPYC, Intel Xeon).", "PBEsol single point of a slab, in VASP, 13 runs (4 to 24 atoms): 95 to 2,150 s each on 16 vCPUs (AMD EPYC).", "RPBE single point of a slab, in VASP, 11 runs (4 to 24 atoms): 90 to 2,828 s each on 16 vCPUs (AMD EPYC).", "LDA single point of a slab, in VASP, 13 runs (4 to 24 atoms): 121 to 2,387 s each on 16 vCPUs (AMD EPYC, Intel Xeon)."]}